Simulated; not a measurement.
{"formula": "TlHfH2Cl8", "space_group": "C2/m", "property": "Bader charges", "method": {"name": "r²SCAN+rVV10, with Bader's analysis of the density", "program": "our DFT code", "known_error": "In our tests on over 100 crystals, our DFT code's and VASP's mean charges of an element differed by 0.01 e in the median, and by about 0.3 e at most, in perchlorates, where our DFT code's match a calculation with all the electrons."}, "notes": ["Sites are numbered by element in the order of the structure's list, and are given only where an element's atoms differ by 0.05 e or more.", "A Bader charge is not an oxidation state: in a salt it's usually smaller, and in an alloy it also counts how the atoms share the space.", "Our own script averages the atoms' charges, and gives any maximum of the density on a bond between two like atoms of a non-metal or metalloid to those atoms.", "Electrons between the atoms, as in an electride, count as an atom's unless the density has a maximum there.", "The values leave out spin–orbit coupling."], "caution": "The crystal's structure or ground state is in some doubt; see the notes after the results.", "values": {"mean_charges_e": {"Tl": 1.05, "Hf": 2.48, "H": 0.39, "Cl": -0.54}, "charges_of_unlike_sites_e": {"Cl1": -0.63, "Cl2": -0.37, "Cl3": -0.58}, "mean_basin_volumes_Å3": {"Tl": 23.7, "Hf": 11.4, "H": 3.3, "Cl": 31.4}}, "structure": {"cell": {"a": 10.38, "b": 7.389, "c": 7.75, "beta": 93.5}, "sites": [["Tl", "2a", 0, 0, 0], ["Hf", "2c", 0, 0, 0.5], ["H", "4i", 0.2673, 0, 0.7962], ["Cl", "4i", 0.234, 0, 0.5275], ["Cl", "4i", 0.2837, 0, 0.9676], ["Cl", "8j", 0.0023, 0.2379, 0.2771]], "relaxed_in": "r²SCAN+rVV10", "starting_structure": "a calculated one from the Alexandria database"}, "ground_state": {"method": "r²SCAN+rVV10", "program": "our DFT code", "energy_above_hull_meV_per_atom": 64, "magnetic_order": "none"}, "notes_on_the_results": {"notes": ["The remaining notes are on the crystal's structure and ground state.", "The crystal's relaxation moved far from the starting structure.", "The crystal's relaxation began in space group P-1 with 12 atoms in the primitive cell, and ended within 0.03 Å of the higher symmetry of space group C2/m.", "The ground state's Fermi level lies about 0.5 eV above a gap of about 0.5 eV, with 1 electron between them for every 12 atoms, and about 0.5 eV below a gap of about 2.8 eV, with 1 hole between them for every 12 atoms.", "In our runs, under 1% of the halogen-rich crystals that began from a measured structure were metals without moments. So the real crystal may distort, split its valences or take moments, and have a gap, though HSE06 seldom opened one in such a metal's own structure."]}, "run_times": {"this_property": ["Our DFT code, r²SCAN+rVV10 single point with Bader charges (12 atoms, 320 k-points): 44 s on 16 vCPUs (Intel Xeon)."]}}